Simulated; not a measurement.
{"what": "Modifying a surface, as before an etch: O replaced by 2 F, on bare rutile SnO₂(110)", "coverage": "6 exchanges in the cell, which is 4.7 per nm², or 1 for each (1×1) cell of the unreconstructed face", "series": "The coverage changes, through 1, 2, 3, 4, 6 and 9 in the cell.", "method": "Plane-wave PAW DFT in our DFT code, with a smooth cutoff centred on 570 eV, a Γ-centred 2×2 mesh, a dipole correction, and Gaussian smearing of 0.02 eV, extrapolated to zero. Slabs and gases were relaxed in r²SCAN+rVV10. RPBE, rev-vdW-DF2 and HSE06 are single points on the r²SCAN+rVV10 structures and lattice, and of those only rev-vdW-DF2 has dispersion. The cell keeps the untreated lattice, so a modified layer can be strained. Energies have no zero-point, thermal or spin–orbit terms, and none is a barrier. Each slab's energy had a search for lower electronic states, spin-polarised ones included (a lighter one in HSE06). Each gas is the lowest of a few shapes, in each functional's own lowest spin, which needn't be the measured ground state.", "starting_surface": "Sn₄₈O₉₆, over 128.8 Å². The slab was cut from the bulk crystal, with 4 trilayers, of which the lowest 2 are held. Its back is bare and relaxed. Binding on this face changes with the number of layers. On the bare slab, split water is bound about 0.1 eV (6%) more weakly than with five or six.", "search": "Basin hopping with short anneals, on the learned potentials PET-MAD-XS and PET-MAD-S (1.6), which have no spin, tried 21,062 structures, with the added atoms on the surface, in its bonds and beneath it. The lowest structures from other starting surfaces, at a lower coverage (repeated at other sites), at a neighbouring coverage (after a further search) and with other added elements were also tried here, first on a learned potential. The surface's own atoms could move, but none was added or lost beyond the exchange, which fixes only the net composition. A structure didn't count if a molecule had come off, if two like added atoms had bonded, if one lay among the held atoms, or if it stood over 6 Å above the starting top. DFT calculated 16 of them and relaxed 2, with PET-MAD-S choosing the optimiser's steps. The lowest in this cell needn't be the real surface's form, nor one that it can reach.", "known_errors": "This surface's values haven't been checked against measurements. On elemental metals, r²SCAN+rVV10 overbound 14 measured adatoms by a mean 12% of their bonds (0.41 eV), and RPBE erred by 5%. Against nine measured enthalpies of reactions among main-group gases, the bare electronic energies were off by a mean 2% (0.16 eV) in r²SCAN+rVV10, 8% in RPBE, 5% in rev-vdW-DF2 and 2% in HSE06. Against four of tungsten's fluorides, which also lack spin–orbit coupling, r²SCAN+rVV10 overbound by a mean 7% (0.9 eV). Removal energies haven't been checked against measurements, and aren't etch rates. They can jump by several eV between coverages, with how well the hole heals. Of about 1,600 whose remaining atoms another calculation also reached, a fifth were over 10% lower with the rest in its lowest known form. RPBE's removal energies can be far below the others'. In one test each on Si, TiN and HfO₂, relaxing the slabs in RPBE at its own volume raised them by 1, 5 and 19% (up to 0.65 eV), which closed under a fifth of that difference. A second search, twice as hard and from another seed, ended over 0.05 eV a cell above or below the first in 3 of 78 plain overlayers, and in 33 of 76 rebuilt layers. Those 33 differed by a median 3% of the mean reaction energy (0.04 eV), and four by over 10%. On the same structures and one k-point, VASP differed from our DFT code by a mean 0.7% in both 173 reaction energies (0.01 eV) and 100 removal energies (0.03 eV).", "lowest_structure_in_r²SCAN+rVV10": "The added atoms lie on the surface, and break none of its back bonds.", "reaction_energies_eV (negative is downhill)": [{"reaction": "O(surface) + 2 HF(g) → 2 F(surface) + H₂O(g)", "mean_from_the_starting_surface": {"r²SCAN+rVV10": -1.85, "RPBE": -1.17, "rev-vdW-DF2": -1.47, "HSE06": -1.54}, "methods_on_its_sign": "they agree", "mean_from_4_to_6_in_the_cell": {"r²SCAN+rVV10": -1.48, "RPBE": -0.83, "rev-vdW-DF2": -1.13, "HSE06": -1.15}}, {"reaction": "O(surface) + F₂(g) → 2 F(surface) + 1/2 O₂(g)", "mean_from_the_starting_surface": {"r²SCAN+rVV10": -4.99, "RPBE": -4.21, "rev-vdW-DF2": -4.47, "HSE06": -4.74}, "methods_on_its_sign": "they agree"}], "taking_off_an_atom": {"about": "The energy to take one atom of the surface into the gas, alone or with ligands from within 5 Å. PET-MAD-S ranked up to 12 unlike atoms that have enough within that reach, mostly with only their own and the nearest others, and DFT relaxed what the easiest of those left behind. That had no further search, so each value is an upper bound on its reaction's energy in this cell. A lone atom was taken from a modified site. Bonds and moves are net changes, since a like atom can drop into the hole. Only these products were tried.", "from_this_surface": [{"leaves_as": "SnF₄(g)", "its_unpaired_electrons_in_r²SCAN+rVV10": 0, "energy_eV": {"r²SCAN+rVV10": 7.23, "RPBE": 3.71, "rev-vdW-DF2": 5.76, "HSE06": 5.83}, "methods_on_the_sign": "they agree", "bonds_cut": {"Sn–O": 4, "Sn–F": 4}, "its_ligands": "It had 2 of its 4 ligands, and took 2 from other atoms.", "atoms_tried": 2, "largest_move_of_the_rest_Å": 0.48}]}, "the_modified_layer": {"about": "All in r²SCAN+rVV10, as means over each group. For the surface's own atoms, two numbers are the values before and after the modification. Bonds are judged by distance. A back bond joins two of the starting surface's atoms, other than H and terminal groups, and counts as broken once it's 25% longer or another atom has gone into it. ICOHP (more negative for a stronger covalent bond, and not a bond energy) and the bond order ICOBI come from our DFT code's own, still provisional projection, and compare only between bonds of the same elements. Bader's charges are left out where their basins are in doubt. Löwdin's depend on the projection, and show only trends.", "added_atoms": [{"atoms": "6 F, bonded to 1 Sn", "height_over_those_Å": 1.9, "Bader_charge_e": -0.7, "Löwdin_charge_e": -0.52, "F–Sn": {"length_Å": 1.901, "ICOHP_eV": -6.09, "ICOBI": 0.6}}, {"atoms": "6 F, bonded to 2 Sn", "height_over_those_Å": 1.33, "Bader_charge_e": -0.73, "Löwdin_charge_e": -0.46, "F–Sn": {"length_Å": 2.078, "ICOHP_eV": -3.77, "ICOBI": 0.34}}], "lowest_and_highest_added_atom_over_the_starting_top_Å": [-0.09, 0.53], "mean_distance_to_the_nearest_like_added_atom_Å": {"F": 3.2}, "the_surface's_atoms": [{"atoms": "6 Sn, bonded to 1 F of the added atoms", "rise_Å": 0.2, "Bader_charge_e": [2.53, 2.65], "change_of_Löwdin_charge_e": 0.05, "back_bonds_an_atom": {"before": 5.0, "kept": 5.0}, "kept_back_bonds": {"to": "O", "length_Å": [2.035, 2.09], "ICOHP_eV": [-5.0, -4.39], "ICOBI": [0.572, 0.46]}}, {"atoms": "6 Sn, bonded to 2 F of the added atoms", "rise_Å": -0.25, "Bader_charge_e": [2.57, 2.68], "change_of_Löwdin_charge_e": 0.13, "back_bonds_an_atom": {"before": 6.0, "kept": 4.0, "lost_in_the_exchange": 2.0}, "kept_back_bonds": {"to": "O", "length_Å": [2.136, 2.02], "ICOHP_eV": [-3.87, -5.17], "ICOBI": [0.403, 0.541]}}], "broken_back_bonds_in_the_cell": 0}, "levels_eV": {"about": "The edges are the highest filled and lowest empty levels on the mesh, from the vacuum over the top face. The whole slab's are often states of its untreated back, so the upper half's take only levels with a third or more of their weight above about the starting slab's middle, and can jump by 1 eV or more as a level crosses that share. They are a thin slab's, which may be surface states, and aren't the bulk's ionisation energy or electron affinity.", "edges": {"r²SCAN+rVV10": {"before": {"whole_slab": [-7.85, -6.41], "upper_half": [-7.85, -6.41]}, "after": {"whole_slab": [-9.44, -7.92], "upper_half": [-9.83, -7.22]}}, "HSE06": {"before": {"whole_slab": [-8.66, -6.23], "upper_half": [-8.66, -6.23]}, "after": {"whole_slab": [-10.32, -7.8], "upper_half": [-10.82, -7.07]}}}, "rise_of_the_vacuum_level_over_the_held_atoms'_potential": {"r²SCAN+rVV10": 1.6, "RPBE": 1.65, "rev-vdW-DF2": 1.61, "HSE06": 1.67}}, "other_structures": {"others_that_r²SCAN+rVV10_relaxed_to_within_0.01_to_0.2_eV_a_cell": 0, "some_with_other_sites_or_bonds (which needn't be the next lowest)": [{"r²SCAN+rVV10_energy_above_this_one_eV_a_cell": 1.03, "added_atoms": "6 F bonded to 1 Sn; 5 F bonded to 2 Sn; 1 F bonded to 3 Sn, with at least one of those over 0.6 Å above it. Broken bonds of the surface's own: 0."}]}, "structure": {"about": "Relaxed in r²SCAN+rVV10, in Cartesian Å, and without its 102 deepest atoms.", "cell": [[11.709, 0.0, 0.0], [4.018, 10.997, 0.0], [0.0, 0.0, 32.0]], "added": ["F 5.94 8.25 15.41", "F 7.16 0.92 15.41", "F 8.56 10.08 15.41", "F 9.78 2.75 15.41", "F 3.32 6.42 15.41", "F 12.40 4.58 15.41", "F 5.24 3.67 14.79", "F 11.71 0.00 14.79", "F 7.86 5.50 14.79", "F 10.48 7.33 14.79", "F 2.62 1.83 14.79", "F 13.10 9.17 14.79"], "others": ["Sn 7.16 0.92 13.51", "Sn 9.78 2.75 13.51", "Sn 3.32 6.42 13.51", "Sn 5.94 8.25 13.51", "Sn 8.56 10.08 13.51", "Sn 12.40 4.58 13.51", "Sn 6.55 4.58 13.47", "Sn 14.41 10.08 13.47", "Sn 1.31 0.92 13.47", "Sn 3.93 2.75 13.47", "Sn 9.17 6.42 13.47", "Sn 11.79 8.25 13.47", "O 9.24 0.73 13.45", "O 10.64 9.90 13.45", "O 8.02 8.06 13.45", "O 5.40 6.23 13.45", "O 2.78 4.40 13.45", "O 11.86 2.57 13.45", "O 7.70 2.93 13.45", "O 5.08 1.10 13.45", "O 6.48 10.27 13.45", "O 3.86 8.43 13.45", "O 12.95 6.60 13.45", "O 10.32 4.77 13.45", "O 13.10 9.17 12.22", "O 11.71 0.00 12.22", "O 2.62 1.83 12.22", "O 5.24 3.67 12.22", "O 7.86 5.50 12.22", "O 10.48 7.33 12.22", "O 9.78 2.75 11.42", "O 5.94 8.25 11.42", "O 8.56 10.08 11.42", "O 7.16 0.92 11.42", "O 12.40 4.58 11.42", "O 3.32 6.42 11.42"]}, "beyond_DFT": {"method": "The RPA is exact exchange and the random-phase approximation's correlation on PBEsol's orbitals, in our DFT code, as single points without spin on the r²SCAN+rVV10 structures, and rSE adds renormalised single excitations. The slabs have one shifted k-point, or 2×2 where that needed a large correction, and 10 Å or more of vacuum, and the response a cutoff of 200 eV, with our DFT code's own corrections for the mesh and that cutoff. A 2×2 mesh moved three such energies by at most 2%, and six with large corrections by 1 to 22% (about 0.02 eV at most). 400 eV moved three on Si(100) by about 1%. These values haven't been checked against measurements.", "k_mesh": "1×1", "reaction": "O(surface) + 2 HF(g) → 2 F(surface) + H₂O(g)", "mean_from_the_starting_surface_eV": {"RPA": -1.5, "RPA+rSE": -1.65}}, "run_times": ["r²SCAN+rVV10 relaxation of the starting surface in our DFT code, with other functionals' single points (144 atoms): 1,096 s on 16 vCPUs (AMD EPYC).", "r²SCAN+rVV10 relaxations of a gas in our DFT code, with other functionals' single points, 5 runs (2 to 5 atoms): 143 to 1,851 s each on 8 vCPUs (AMD EPYC, Intel Xeon).", "relaxations with the treatment undone, on the learned potential PET-MAD-S (1.6): 150 s on 16 vCPUs (Intel Xeon).", "HSE06 single points in our DFT code, from r²SCAN+rVV10's states, 2 runs (144 to 150 atoms): 2,772 to 3,686 s each on 32 vCPUs (AMD EPYC 9755).", "basin hopping on the learned potentials PET-MAD-XS and PET-MAD-S (1.6), 3 runs (150 atoms): 5,985 to 9,280 s each on 16 vCPUs (AMD EPYC, Intel Xeon).", "r²SCAN+rVV10 relaxations of a coverage's candidates in our DFT code, with other functionals' single points (150 atoms): 2,543 s on 16 vCPUs (Intel Xeon).", "relaxations with a learned potential, and not DFT, 3 runs (150 atoms): 1 to 2 s each on one shared H100.", "r²SCAN+rVV10 relaxations of the surfaces that products leave behind, in our DFT code, with other functionals' single points (145 atoms): 1,662 s on 16 vCPUs (Intel Xeon).", "the RPA on PBEsol's orbitals, in our DFT code, 3 runs (3 to 150 atoms): 14 to 77 s each on one H100.", "the RPA on PBEsol's orbitals, in our DFT code (2 atoms): 10 s on one H200."]}